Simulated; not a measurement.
{"formula": "Rb2BaP2O6", "space_group": "C2/m", "property": "orbital make-up of the electronic states", "method": {"name": "r²SCAN, with Löwdin's projections of the states", "program": "our DFT code", "known_error": "In our tests on 61 crystals, our DFT code and VASP agreed within 0.05 eV on a centre and 1 point on a share nine times in ten, but another choice of orbitals often changes a share by 10 to 60% of itself, and typically moves a centre by 0.1 eV, or by 0.3 for an early metal's d and 0.7 for a metal's p."}, "notes": ["Our DFT code projects the states on free atoms' orbitals, made orthogonal by Löwdin's method, and our own script averages over energy, so counts and shares are approximate.", "A shell's centre is the mean energy of the middle 80% of its filled states, over all its element's atoms, and its marks are the means around their 10% and 90% points. Its count includes its share of the bonds, so a formally empty shell has one too.", "What a shell has below the lowest energy that is counted, as in the 2s bands of N, O and F, is left out, so its count can be short.", "Energies are from the valence-band top, and states are counted down to −12 eV, or −17 for Rb 4p and Ba 5p. A shell may have gaps between its marks, so its centre is a mean and needn't be a level. Weight in a distant band can pull a mark far out, and the centre too.", "The shares of the highest filled and the lowest empty state are means over any states that are degenerate with them. Those within 0.3 eV can differ, since a flatter band nearby can outweigh that state.", "The empty d shell of Ba is projected on for the shares, and not for the counts.", "The d shell of Ba is wide enough to take in part of the neighbours' states, so its weight in the filled states can be too high.", "These states are calculated without spin–orbit coupling, which would split Ba 5p and Rb 4p.", "The remaining notes are on the crystal's structure and ground state.", "The gap in r²SCAN is typically 20 to 30% too narrow, by our tests."], "caution": "Some of these results are doubtful; see the notes after them.", "values": {"filled_shells": {"Rb 4p": {"electrons_per_atom": 6.0, "centre_eV": -9.47, "lower_mark_eV": -9.7, "upper_mark_eV": -9.4}, "Ba 5p": {"electrons_per_atom": 5.9, "centre_eV": -10.84, "lower_mark_eV": -11.1, "upper_mark_eV": -8.4}, "P 3p": {"electrons_per_atom": 1.5, "centre_eV": -5.0, "lower_mark_eV": -8.6, "upper_mark_eV": -1.8}, "O 2p": {"electrons_per_atom": 5.1, "centre_eV": -2.64, "lower_mark_eV": -5.7, "upper_mark_eV": -0.7}}, "shares_within_0.3_eV_of_the_valence_band_top_percent": {"O 2p": 67, "P 3p": 11, "Ba 5d": 3, "the rest": 19}, "shares_within_0.3_eV_of_the_conduction_band_bottom_percent": {"Ba 5d": 9, "P 3p": 6, "O 2p": 6, "the rest": 79}, "shares_of_the_highest_filled_state_percent": {"O 2p": 71, "P 3p": 12, "the rest": 18}, "shares_of_the_lowest_empty_state_percent": {"P 3p": 7, "Ba 5d": 6, "O 2p": 5, "the rest": 81}}, "structure": {"cell": {"a": 10.731, "b": 6.114, "c": 7.239, "beta": 123.43}, "sites": [["Rb", "4i", 0.213, 0, 0.6946], ["Ba", "2a", 0, 0, 0], ["P", "4i", 0.4636, 0, 0.3257], ["O", "4i", 0.2924, 0, 0.1853], ["O", "8j", 0.0284, 0.2916, 0.2908]], "relaxed_in": "r²SCAN", "starting_structure": "a calculated one from the Alexandria database"}, "ground_state": {"method": "r²SCAN", "program": "our DFT code", "energy_above_hull_meV_per_atom": 31, "magnetic_order": "none"}, "notes_on_the_results": {"notes": ["The highest energy at which Rb 4p holds most of the states is −9.30 eV, and the next band begins 0.45 eV above that. The highest energy at which Ba 5p holds most of the states is −10.75 eV, and the next band begins 0.95 eV above that.", "The rest of the states lies in shells that aren't named, such as most elements' outer s, or in no orbital, as between the atoms. At the conduction-band bottom it is so large that the named shells are a poor description. Most metals' empty p shells aren't projected on, so their neighbours' counts and shares take in part of that weight."]}, "run_times": {"this_property": ["Our DFT code, r²SCAN single point with density of states, 2 runs (11 atoms, 5×5×5 k-mesh, 11×11×11 k-mesh for the density of states): 15 to 31 s each on 16 vCPUs.", "Of these, the runs added for the analysis of the shells (methods run: r²SCAN) used 4.0 vCPU-minutes.", "Of these, the runs added for the analysis of the band edges (methods run: r²SCAN) used 8.3 vCPU-minutes.", "A calculation may also rest on runs that weren't added for it."]}}